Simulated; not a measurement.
{"formula": "Ag2ZnSiTe4", "space_group": "I-4", "property": "point defect", "of": {"defect": "Te vacancy"}, "method": {"name": "HSE06 supercell at one k-point, with the atoms held where r²SCAN+rVV10 left them after a search in PBEsol, and corrected for its size", "program": "VASP 6.6.1, with our DFT code for the band gap and the permittivities, and pydefect 0.10.1 for the correction", "known_error": "Seven anion vacancies' levels were 0.5 eV from measured ones on average."}, "notes": ["Charges from +2 to −2 were calculated, in a supercell of 48 atoms whose images lie 11.6 Å apart. There, at one mean-value k-point, away from Γ, VASP relaxed 14 defect structures with PBEsol, and then, with r²SCAN+rVV10, the best at each charge that the defect held. A relaxation stops, often at its first step in the second functional, once it is predicted to gain under 4 meV more in the first or 8 meV in the second, and that gain is counted. One that runs out of steps may have up to 50 meV left. The size correction (after Kumagai and Oba) uses a static permittivity of 11.1 to 11.2 by axis.", "Only the nearest neighbours are listed, so longer bonds may be left out.", "The remaining notes are on the crystal's structure and ground state.", "r²SCAN+rVV10 puts Cu's and Ag's filled d levels too high, so such a compound's gap is typically 0.6 to 1.1 eV too narrow, and can close.", "With spin–orbit coupling a gap in r²SCAN+rVV10 is usually too narrow, so it needn't be nearer the real one than the gap without."], "caution": "Some of these results are doubtful; see the notes after them.", "structure": {"cell": {"a": 6.303, "c": 11.82}, "sites": [["Ag", "2a", 0, 0, 0], ["Ag", "2c", 0, 0.5, 0.25], ["Zn", "2b", 0, 0, 0.5], ["Si", "2d", 0, 0.5, 0.75], ["Te", "8g", 0.2242, 0.2593, 0.627]], "relaxed_in": "r²SCAN+rVV10", "starting_structure": "a calculated one, made by putting other elements into a structure from the Materials Project or the Crystallography Open Database and relaxing it with the learned potential PET-OMat"}, "values": {"host_band_gap_eV": 1.56, "stable_charges": [2, 0, -2], "further_charges_may_be_stable": true, "transition_levels": [{"charges": "+2/0", "above_valence_band_eV": 0.13, "below_conduction_band_eV": 1.43}, {"charges": "0/-2", "above_valence_band_eV": 1.16, "below_conduction_band_eV": 0.4}]}, "ground_state": {"method": "r²SCAN+rVV10", "program": "our DFT code", "energy_above_hull_meV_per_atom": 0, "magnetic_order": "none"}, "notes_on_the_results": {"notes": ["VASP then ran HSE06 on five of the defect's structures and on the perfect cell, with the atoms held. Those are the states that were stable in r²SCAN or might become so, and the hybrid hasn't tested any other charge. The valence-band top is the perfect cell's highest level, moved by r²SCAN's step from its k-point to the true top, and the gap of 1.6 eV is HSE06's by our DFT code. These values leave out spin–orbit coupling, which narrows the ground state's gap by 0.18 eV.", "As the Fermi level rises through the gap, the defect's charge goes from +2 to 0, then −2. (+2/0) lies 0.13 eV above the valence-band top and 1.43 eV below the conduction-band bottom. It takes more than one electron at once, but there the charge +1 lies 0.04 eV higher, so near that a negative U isn't shown. (0/−2) lies 1.16 eV above the valence-band top and 0.40 eV below the conduction-band bottom. It takes more than one electron at once (negative U), and there the charge −1 lies 0.13 eV higher.", "Counting from the valence-band top, the study from r²SCAN+rVV10's energies, in the same gap, has (+2/0) at 0.01 eV; (0/−1) at 0.98 eV; (−1/−2) at 1.02 eV.", "At a charge of +2, its nearest Si (at first 2.53 Å away) moves about 0.55 Å outwards, its nearest Zn (at first 2.63 Å away) moves about 0.7 Å outwards, and its 2 nearest Ag (at first 2.75 to 2.79 Å away) move about 0.65 Å outwards. At a charge of 0, one Ag atom nearby moves 1.6 Å towards the site, and then has 1 Si at 2.52 Å and 1 Ag at 3.09 Å. At a charge of −2, one Ag atom nearby moves 1.9 Å towards the site, and then has 1 Si at 2.48 Å, 1 Zn at 2.63 Å and 1 Ag at 2.76 Å.", "That near the valence-band top, and at so high a charge, (+2/0) may not lie in the gap at all, given the error of the correction for the cell's size."]}, "run_times": {"this_property": ["Our DFT code, r²SCAN single point, 2 runs (8 atoms): 7 s (36 k-points) and 16 s (200 k-points) on 4 vCPUs (Intel Xeon).", "Our DFT code, r²SCAN single point with band energies, 3 runs (8 atoms): from 10 s (75 k-points, bands at 4 k-points) to 23 s (36 k-points, bands at 62 k-points) on 4 vCPUs (Intel Xeon), summing to 44 s.", "Our DFT code, HSE06 single point with band energies (8 atoms, 75 k-points, bands at 4 k-points): 75 s on 16 vCPUs (Intel Xeon).", "Our DFT code, r²SCAN DFPT Γ-point phonons, permittivity and Born charges with their ground state (8 atoms, 5×5×5 k-mesh, 6×6×6 k-mesh for the field's response in a reduced basis): 12 min on 16 vCPUs (Intel Xeon).", "pydefect, finite-size charge corrections, 19 runs: 2 to 3 s each on 4 vCPUs, summing to 41 s.", "Its runs, timed or not, include those on the perfect crystal, and the semilocal search for the defect's structures."]}}